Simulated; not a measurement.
{"step": "Si–H → bare Si + H on a nearby anion, in a cell of charge +1", "site": "a dangling bond on Si, backed by three O", "place": "3.6 Å into the amorphous SiO₂ from interface 2, strained Si₀.₇₅Ge₀.₂₅(001) under SiO₂", "stack": "SiO₂ on strained Si₀.₇₅Ge₀.₂₅(001)", "series": ["H that leaves one passivated site, to end on a nearby anion (at H113, a dangling bond on Si, backed by three O) in a stack of SiO₂ on strained Si₀.₇₅Ge₀.₂₅(001), by the charge", "the step X–H → bare X + H on a nearby anion, in a cell of charge +1 (X is the site's own atom), at the dangling bonds in a stack of SiO₂ on strained Si₀.₇₅Ge₀.₂₅(001)"], "model": "The clean cell has 208 atoms and is 10.9 × 10.9 Å in the plane. It repeats 18 Å of Si₀.₇₅Ge₀.₂₅ and 12 Å of amorphous SiO₂, with no vacuum. In the plane the Si₀.₇₅Ge₀.₂₅ has r²SCAN's lattice constant of Si (a = 5.444 Å). The alloy is ordered, but its atoms that bond to the film's anions are all Si, and so are those that bear H. Its band edges are those of a 16-atom cell of another order, which in r²SCAN lay within 0.06 eV (about 10% of the gap) of the mean of six random 64-atom ones. The film is one small, fully bonded network of about 2.2 g/cm³, which stands in for the glass. The channel's atoms with one, two and three bonds to O number 2, 5 and 2 at interface 1, and 2, 5 and 0 at interface 2. The cell has the bonds of a model of SiO₂ on Si(001). That is one of 48 networks that were annealed by switching bonds under a model of springs, with six H atoms on chosen sorts of site. The learned potential PET-MAD relaxed the lowest, and r²SCAN chose among eight for a low energy, a clean gap, a small field in the channel and a usual density. The cell was aged until 47 anneals and pushes with PET-MAD proposed nothing that r²SCAN put 0.01 eV lower. r²SCAN then relaxed its atoms and its period. A real interface has many local structures, and this is only one. The disorder of so small a cell leaves a built-in field of about 0.5 V/nm in the film, in HSE06, which shifts its levels with depth. The alloy's order has two planes of pure Si and two of half Ge in turn, which a trend with depth will follow. The three planes beside interface 2 have no Ge.", "method": "Plane-wave PAW DFT in our DFT code, with waves that fade out about a cutoff of 510 eV and end at 561, the one k-point (¼, ¼, ¼) and 0.01 eV of Gaussian smearing. A model of springs sketched routes for this step, with its possible partners and the sides from which they meet. A learned potential followed those, and proposed 4 routes. The meta-GGA r²SCAN took a single point at each one's top, and relaxed the ends of the lowest 3, with all atoms free in a fixed lattice. It ran a climbing-image nudged elastic band of five inner images on 3 of them, and the one with about the lowest top is given, with a preference for the named bonds and for low ends. The values in the screened hybrid HSE06 and the double range-separated hybrid HISS are single points on r²SCAN's structures. A charge's periodic images are removed by this study's own solution of Komsa and Pasquarello's model for layered dielectrics. A band edge is the bulk's in the same functional, lined up by the potential in its layer. Every functional's start, top and end were solved with a search for lower electronic states. This is one step at one site of one model, and another mechanism can be lower. The energies have no vibrations, tunnelling or temperature.", "known_errors": "Against 10 measured activation energies of H₂'s reaction with dangling bonds and of the H's loss, with zero-point terms, HSE06 was 0.35 eV off on average (16% of their size). That missed our marks, but beat predicting no change between like cases. The others' mean misses were: HISS 0.36 eV (17%), r²SCAN 0.39 eV (18%). At the Si and Ge of a channel, its barriers counted from H₂ in the gas were on average 0.33 eV too low (21%), and its energies to free an H atom 0.48 eV too high (18%). Some of the measured barriers count from H₂ dissolved in the oxide, which could move that first error by 0.1 eV (6%) either way. Those are all in Si, SiGe, SiC or SiO₂, and no other material's, passivant's or step's energy was checked. In 162 cases drawn at random, a wider search from another seed found a top over 0.1 eV lower in r²SCAN for 11, by up to 1.05 eV (65% of its barrier). In 124 cases, VASP's r²SCAN barrier on the same structures differed by 0.01 eV on average (0.9%).", "notes": ["The hybrids' values are single points on r²SCAN's path.", "In HSE06, HISS and r²SCAN throughout the step a carrier stays in the stack's own bands, or on atoms further from the site, so the reacting atoms have another charge than the cell's, and the energies have no correction."], "conventions": "The reaction energy is the end's less the start's. Each is this route's own local minimum, with the reactants or the products side by side, and their lowest form can lie well under it. Atoms keep their numbers in the clean stack, but for added ones and the site's own H, which follow those, and z runs across the layers. Each near atom is given in one periodic image, so a bond may cross the cell's edge. An IAO charge is an atom's charge in our DFT code's intrinsic atomic orbitals. This thin cell's gap is wider than the bulk's, so it can hold a carrier on atoms that it would leave in a thick layer.", "bonds_in_r²SCAN": {"broken": ["Si112–O151", "Si112–H209"], "formed": ["O151–H209"]}, "barrier_eV": {"HSE06": 3.75, "HISS": 4.08, "r²SCAN": 3.72}, "reverse_barrier_eV": {"HSE06": 1.23, "HISS": 1.33, "r²SCAN": 1.09}, "reaction_energy_eV": {"HSE06": 2.52, "HISS": 2.75, "r²SCAN": 2.62}, "agreement_of_the_functionals": {"spread_of_the_barrier": "0.36 eV, or 10% of HSE06's barrier", "all_give_the_reaction_energy_one_sign": true}, "paths": {"r²SCAN": {"distance_along_it_angstrom": [0.0, 0.86, 1.32, 2.01, 2.73, 3.58, 4.4], "uncorrected_energy_eV": [0.0, 0.27, 1.24, 3.72, 3.0, 2.72, 2.62], "lengths_angstrom": {"Si112–O151": [1.64, 1.65, 1.69, 2.02, 2.46, 2.44, 2.39], "Si112–H209": [1.47, 1.46, 1.46, 1.62, 2.34, 2.77, 2.92], "O151–H209": [2.54, 2.32, 1.93, 1.25, 0.97, 0.97, 0.97]}}}, "hydrogen's_vibrations_in_r²SCAN": {"moving_atoms_with_all_others_held": ["H209"], "harmonic_modes_per_cm": {"start": [815, 849, 2267], "top": ["1239i", 812, 1825], "end": [488, 950, 3517]}, "zero_point_energy_to_add_eV": {"barrier": {"H": -0.08, "D": -0.057}, "reverse_barrier": {"H": -0.144, "D": -0.102}, "reaction_energy": {"H": 0.064, "D": 0.045}}}, "rates": {"about": "Estimates as (kT/h) exp(−barrier/kT), with any zero-point term above, and with no entropy or tunnelling. They are for atoms that already lie as at that end, so the supply of a reactant isn't in them. A barrier under 0.15 eV has none, nor has a path with no top between its ends, or an end that is held or that lies over a dip. The isotope ratio is from the harmonic partition functions of the modes above. An error of 0.1 eV is a factor of 18 at 125 °C, and of 6 at 400 °C.", "forward at 125 °C": {"log10_per_second": {"HSE06": -33.5, "HISS": -37.7, "r²SCAN": -33.2}, "spread_in_decades": 4.5, "rate_over_that_with_D_for_every_moving_H": 2.1}, "forward at 400 °C": {"log10_per_second": {"HSE06": -14.3, "HISS": -16.8, "r²SCAN": -14.1}, "spread_in_decades": 2.7, "rate_over_that_with_D_for_every_moving_H": 1.7}, "reverse at 125 °C": {"log10_per_second": {"HSE06": -0.8, "HISS": -2.1, "r²SCAN": 0.9}, "spread_in_decades": 3.0, "rate_over_that_with_D_for_every_moving_H": 3.8}, "reverse at 400 °C": {"log10_per_second": {"HSE06": 5.0, "HISS": 4.3, "r²SCAN": 6.1}, "spread_in_decades": 1.8, "rate_over_that_with_D_for_every_moving_H": 2.4}}, "electrons_in_HSE06": {"gap of Si₀.₇₅Ge₀.₂₅, eV": 0.91, "start": {"iao_charges": {"H209": -0.17, "Si112": 1.59, "O151": -0.92}, "hirshfeld_spins": {"Ge25": 0.02, "Si22": 0.02, "Ge31": 0.02, "Ge33": 0.02}}, "top": {"iao_charges": {"H209": 0.21, "Si112": 1.14, "O151": -0.86}, "hirshfeld_spins": {"Ge25": 0.02, "Si22": 0.02, "Ge31": 0.02, "Si19": 0.01}}, "end": {"iao_charges": {"H209": 0.4, "Si112": 0.91, "O151": -0.8}, "hirshfeld_spins": {"Ge25": 0.02, "Si22": 0.02, "Ge33": 0.02, "Ge59": 0.01}}}, "ends_in_r²SCAN": {"start": [{"atom": "H209", "bonds_angstrom": {"Si112": 1.466}}, {"atom": "Si112", "bonds_angstrom": {"H209": 1.466, "O195": 1.614, "O199": 1.624, "O151": 1.638}, "bond_angles_degrees": [106.1, 108.5, 109.9, 109.9, 110.7, 111.7]}, {"atom": "O151", "bonds_angstrom": {"Si130": 1.622, "Si112": 1.638}, "bond_angles_degrees": [132.0]}], "end": [{"atom": "H209", "bonds_angstrom": {"O151": 0.971}}, {"atom": "Si112", "bonds_angstrom": {"O195": 1.664, "O199": 1.68}, "bond_angles_degrees": [100.9]}, {"atom": "O151", "bonds_angstrom": {"H209": 0.971, "Si130": 1.64}, "bond_angles_degrees": [118.9]}]}, "near_atoms_in_r²SCAN_angstrom": {"start": {"H209": [-0.75, 0.91, -0.95], "O151": [-0.31, -1.27, 0.27], "Si112": [-1.42, -0.25, -0.36], "Si130": [0.98, -2.02, -0.38], "O143": [1.88, -0.86, -1.08], "O199": [-2.46, 0.28, 0.76], "O195": [-2.2, -1.09, -1.49], "O161": [1.54, 0.51, 2.51], "O202": [1.81, 2.65, 0.95], "Si120": [2.59, 1.44, 1.68], "O164": [0.47, -3.11, -1.46], "Si140": [3.32, -0.13, -0.88], "O167": [1.84, -2.85, 0.74], "O205": [-0.21, -1.32, 3.38], "O178": [-0.45, 3.82, 0.55], "Si4": [0.91, -0.2, 3.84], "Si129": [-3.43, 1.08, 1.77], "Si121": [-2.9, -1.63, -2.83], "O160": [-2.18, -2.95, 2.48], "Si3": [-1.37, -2.41, 3.81], "O162": [-2.81, 3.89, -0.64], "O145": [-2.77, -0.52, -3.99], "O189": [-4.09, 2.4, 1.09], "O207": [-1.93, -4.9, 0.78]}, "top, those over 0.1 Å from the start": {"H209": [0.0, 0.0, 0.0], "O151": [-0.17, -1.19, 0.33], "Si112": [-1.55, 0.03, -0.47], "O199": [-2.72, 0.23, 0.66]}, "end, those over 0.1 Å from the start": {"H209": [-0.19, -1.33, 1.38], "O151": [-0.22, -1.41, 0.41], "Si112": [-1.57, 0.25, -0.65], "O199": [-2.64, 0.33, 0.65], "O167": [1.98, -2.89, 0.69], "O189": [-4.17, 2.47, 1.14]}}, "other_routes_in_r²SCAN": ["Its top lies 0.01 eV under the given one's.", "Its top lies 0.01 eV under the given one's."], "run_times": ["r²SCAN relaxation in our DFT code (208 atoms): 37 s on 16 vCPUs (AMD EPYC).", "r²SCAN single point with a search for lower states in our DFT code, 4 runs (208 atoms): 97 to 449 s each on 16 vCPUs (AMD EPYC, Intel Xeon).", "sketches of the reaction's routes from a model of springs: 3 s on 2 vCPUs (AMD EPYC).", "searches for saddles and their ends with a learned potential, and not DFT (208 atoms): 38 s on one shared H100.", "r²SCAN single point in our DFT code, 4 runs (208 atoms): 64 to 173 s each on 16 vCPUs (AMD EPYC, AMD EPYC 9755).", "r²SCAN relaxation of a reaction's end in our DFT code, 6 runs (208 atoms): 87 to 274 s each on 16 vCPUs (AMD EPYC, AMD EPYC 9755, Intel Xeon).", "r²SCAN elastic band in our DFT code, 3 runs (208 atoms): 1,617 to 3,205 s each on 16 vCPUs (AMD EPYC, Intel Xeon).", "HSE06 single point with a search for lower states in our DFT code, 4 runs (208 atoms): 386 to 865 s each on 32 vCPUs (AMD EPYC, Intel Xeon).", "HISS single point with a search for lower states in our DFT code, 4 runs (208 atoms): 598 to 2,408 s each on 32 vCPUs (AMD EPYC, Intel Xeon).", "r²SCAN displacements of hydrogen in our DFT code, 3 runs (208 atoms): 205 to 330 s each on 16 vCPUs (AMD EPYC, Intel Xeon)."]}